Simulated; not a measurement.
{"formula": "Cs2RbHfOF5", "space_group": "I4mm", "property": "refractive index and optical absorption", "method": {"name": "r²SCAN by independent particles, moved to HSE06's gap, without excitons, local fields, phonons or spin–orbit coupling", "program": "dft", "known_error": "In our tests on 54 crystals with direct gaps over 1.2 eV, it missed the refractive index measured below the gap by 3% on average, while Abbe numbers were about a quarter too high, and absorption near the edge was often only half the measured."}, "notes": ["The onsets share the error of HSE06's gap. In our tests on 19 crystals other than halides to which it gave over 6 eV, HSE06 missed the measured gap, mostly an edge of absorption, by 0.65 eV on average, and was usually too narrow.", "The remaining notes are on the crystal's structure and ground state.", "The gap of a halide in r²SCAN is typically 25 to 35% too narrow, by our tests."], "values": {"refractive_index_at_long_wavelengths": 1.55, "electronic_permittivity": 2.39, "refractive_index_at_589_nm": 1.56, "refractive_index_at_589_nm_by_polarisation": {"across c": 1.54, "along c": 1.6}, "birefringence_at_long_wavelengths": 0.054, "birefringence_at_589_nm": 0.058, "abbe_number": 67, "onset_of_direct_absorption_at_1_per_μm_eV": 6.46, "onset_above_band_gap_eV": 0.35, "onset_of_direct_absorption_at_10_per_μm_eV": 7.76, "direct_absorption_at_589_nm_per_μm": 0, "efficiency_of_an_ideal_solar_cell_0.5_μm_thick_by_direct_absorption_percent": 0.0}, "structure": {"cell": {"a": 6.662, "c": 9.543}, "sites": [["Cs", "4b", 0, 0.5, 0], ["Rb", "2a", 0, 0, 0.2423], ["Hf", "2a", 0, 0, 0.7591], ["O", "2a", 0, 0, 0.9551], ["F", "2a", 0, 0, 0.5295], ["F", "8c", 0.2155, 0.2155, 0.7335]], "relaxed_in": "r²SCAN", "starting_structure": "a calculated one from the Alexandria database"}, "ground_state": {"method": "r²SCAN", "program": "dft", "energy_above_hull_meV_per_atom": 16, "magnetic_order": "none"}, "notes_on_the_results": {"notes": ["Every transition is moved up by 0.88 eV, which makes the least direct gap 6.10 eV, as in HSE06. That is also its band gap.", "The transition across r²SCAN's least direct gap, at Γ, is weak: its Kane energy 2|p|²/m is 0.49 eV, as a mean over polarisations (0.73 across c and 0.00 along c). That is summed over the 2 transitions within about 0.03 eV of the lowest. The first transition at that point whose mean Kane energy is 1 eV or more lies 1.69 eV higher.", "Direct absorption that is under 1 per μm, but can still matter in a thick piece, begins at the least direct gap of 6.10 eV.", "Some polarisation reaches 1 per μm at 6.38 eV, and at 6.73 eV all of them do, a spread of 0.35 eV. By axis, it is first reached at 6.38 eV across c and 6.73 eV along c.", "Up to 13 eV, the mean ε₂, smoothed by 0.1 eV, has peaks of 1.9 at 7.9 eV, 2.2 at 10.3 eV and 2.3 at 11.0 eV."]}, "run_times": {"this_property": ["HSE06 single point with band energies (10 atoms, 3×3×3 k-mesh, bands at 4 k-points): 12 s on 16 vCPUs (AMD EPYC).", "r²SCAN single point with independent-particle optics (10 atoms, 75 k-points, 93 bands, k·p interpolation between the k-points): 62 s on 4 vCPUs (Intel Xeon).", "r²SCAN single point with independent-particle optics (10 atoms, 75 k-points, 1 k-point for the optics, 29 empty bands): 18 s on 4 vCPUs (Intel Xeon).", "Together these used 8.5 vCPU-minutes."]}}